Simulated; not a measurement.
{"formula": "Y3Co2Sn4", "space_group": "C2/m", "property": "altermagnetism and spin splitting", "method": {"name": "r²SCAN", "program": "dft", "known_error": "Its classing of a given order agreed with a second analysis for all 137 antiferromagnets in our tests, so it is as sure as the calculated order and structure."}, "notes": ["In the calculated order, spins are opposed in half of the Co–Co pairs at 3.07 Å. The real crystal's pattern can be another.", "The values leave out spin–orbit coupling.", "The remaining notes are on the crystal's structure and ground state.", "r²SCAN puts the magnetic metals Cr, Fe and Co too low in energy beside many of their compounds, so one that has been made can seem unstable, most of all where that element is among its competing phases.", "r²SCAN can give a metal moments that are too large, or that the real one lacks, and can choose the wrong order."], "caution": "The crystal's structure or ground state is in some doubt; see the notes after the results.", "values": {"is_altermagnet": false, "largest_spin_moment_within_a_sphere_μB": 1.53}, "structure": {"cell": {"a": 11.203, "b": 4.472, "c": 8.591, "beta": 107.37}, "sites": [["Y", "2a", 0, 0, 0], ["Y", "4i", 0.3662, 0, 0.3157], ["Co", "4i", 0.3048, 0, 0.6234], ["Sn", "4i", 0.088, 0, 0.3917], ["Sn", "4i", 0.297, 0, 0.9197]], "relaxed_in": "r²SCAN", "starting_structure": "a calculated one from the Alexandria database"}, "ground_state": {"method": "r²SCAN", "program": "dft", "energy_above_hull_meV_per_atom": 37, "magnetic_order": "antiferromagnetic"}, "notes_on_the_results": {"notes": ["It isn't an altermagnet, since a translation takes one spin's atoms to the other's, which makes the two spins' bands the same at every k-point. None of the orders that were searched is one.", "The remaining notes are on the crystal's structure and ground state.", "In its magnetic order, a distortion shifts atoms by up to 0.02 Å, which is averaged out in the structure that is given."]}}